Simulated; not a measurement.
{"formula": "Cs5IBr4", "space_group": "Immm", "property": "band gap", "method": {"name": "HSE06, without phonons or spin–orbit coupling, but for the values that name the coupling", "program": "dft"}, "notes": ["The change that spin–orbit coupling makes to the gap is from HSE06 made self-consistent with it.", "Coordinates of k are in the reciprocal axes of the conventional cell."], "structure": {"cell": {"a": 5.166, "b": 7.333, "c": 25.848}, "sites": [["Cs", "2a", 0, 0, 0], ["Cs", "4i", 0, 0, 0.1979], ["Cs", "4i", 0, 0, 0.3922], ["I", "2d", 0.5, 0, 0.5], ["Br", "4j", 0.5, 0, 0.1001], ["Br", "4j", 0.5, 0, 0.2956]], "relaxed_in": "r²SCAN+rVV10", "starting_structure": "a calculated one from the Alexandria database"}, "values": {"band_gap_eV": 5.01, "gap_type": "indirect", "valence_top_at": "zone-boundary point k = (0.5, 0, 0.5)", "conduction_bottom_at": "Γ", "least_direct_gap_eV": 5.04, "least_direct_gap_at": "Γ", "band_gap_with_spin_orbit_eV": 4.77, "gap_type_with_spin_orbit": "direct, or nearly so", "least_direct_gap_with_spin_orbit_eV": 4.77}, "ground_state": {"method": "r²SCAN+rVV10", "program": "dft", "energy_above_hull_meV_per_atom": 47, "band_gap_eV": 4.41, "band_gap_with_spin_orbit_eV": 4.19, "magnetic_order": "none"}, "notes_on_the_results": {"on_the_method": {"known_error": "In our tests on ten ionic halides to which it gave 4 to 6 eV, HSE06 was 1.1 to 2.6 eV narrower than the measured band gap."}}, "run_times": {"this_property": ["HSE06 single point with band energies, 2 runs (10 atoms, 15 k-points): 13 s (bands at 1 k-point) and 23 s (bands at 5 k-points) on 16 vCPUs (Intel Xeon).", "HSE06+SOC single point with band energies (10 atoms, 15 k-points, bands at 1 k-point): 1.9 min on 16 vCPUs (Intel Xeon).", "Together these used 40 vCPU-minutes."]}}